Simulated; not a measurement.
{"formula": "KYI4", "space_group": "C2/m", "property": "spin–orbit splittings at the band edges", "method": {"name": "r²SCAN with spin–orbit coupling", "program": "dft", "known_error": "In our tests on 11 semiconductors with no atom heavier than tellurium, r²SCAN's split-off energies were typically 5% under the measured ones (in Carrier and Wei, arXiv:cond-mat/0403409), while its gaps are usually too narrow, and its spin splittings have had only one test against measurement (Sakano et al., arXiv:1205.3005)."}, "notes": ["The bands, and so the gap, were made self-consistent with spin–orbit coupling, with no atom moved.", "The crystal has an inversion, which with time reversal keeps every level twofold, so no band's spins are split.", "Coordinates of k are in the reciprocal axes of the conventional cell.", "The remaining notes are on the crystal's structure and ground state.", "The gap of a halide in r²SCAN+rVV10 is typically 25 to 35% too narrow, by our tests.", "With spin–orbit coupling a gap in r²SCAN+rVV10 is usually too narrow, so it needn't be nearer the real one than the gap without."], "values": {"r²SCAN_gap_without_the_coupling_eV": 2.55, "r²SCAN_gap_with_the_coupling_eV": 2.3, "valence_top_at": "Γ", "conduction_bottom_at": "zone-boundary point k = (1, 0, 0)", "valence_spin_splitting_meV": 0, "valence_spin_splitting_coefficient_α_eV_Å": 0, "conduction_spin_splitting_meV": 0, "conduction_spin_splitting_coefficient_α_eV_Å": 0}, "structure": {"cell": {"a": 13.984, "b": 4.48, "c": 8.582, "beta": 103.4}, "sites": [["K", "2a", 0, 0, 0], ["Y", "2d", 0, 0.5, 0.5], ["I", "4i", 0.1257, 0, 0.4033], ["I", "4i", 0.3674, 0, 0.1731]], "relaxed_in": "r²SCAN+rVV10", "starting_structure": "a calculated one from the Alexandria database"}, "ground_state": {"method": "r²SCAN+rVV10", "program": "dft", "energy_above_hull_meV_per_atom": 40, "magnetic_order": "none"}, "notes_on_the_results": {"notes": ["Without the coupling, neither edge is a threefold level that lies clear of the other bands, so no split-off energy is given."]}, "run_times": {"this_property": ["r²SCAN single point, 2 runs (6 atoms): 9 s (36 k-points) and 24 s (144 k-points) on 4 vCPUs (Intel Xeon).", "r²SCAN single point with band energies, 2 runs (6 atoms, 36 k-points): 13 s (bands at 28 k-points) and 30 s (bands at 85 k-points) on 4 vCPUs (Intel Xeon).", "r²SCAN+SOC single point with band energies (6 atoms, 36 k-points, with a search for the band edges over many further k-points): 16 s on 16 vCPUs (Intel Xeon).", "Together these used 9.3 vCPU-minutes."]}}